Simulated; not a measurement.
{"formula": "MnTiO3", "space_group": "R-3", "property": "relaxed structure and ground state", "method": {"name": "revPBE+D3", "program": "dft", "in_general": "The crystal is relaxed with density functional theory in a plane-wave PAW code, using revPBE+D3, with spin. That is revPBE, a GGA functional, with the D3(BJ) correction for dispersion forces. DFT starts from a learned potential's guess (PET-MAD or PET-OMat) where that lies near the starting structure, and from the starting structure too where the guess goes far. A few collinear magnetic orders are tried wherever a moment survives, and the relaxation keeps the starting symmetry unless such an order lowers it. All this is at 0 K, for perfectly ordered crystals, without zero-point energy, spin–orbit coupling or a Hubbard U."}, "caution": "Some of these results are doubtful; see the notes after them.", "values": {"volume_Å3_per_atom": 10.92, "density_g_per_cm3": 4.59, "formation_energy_eV_per_atom": -2.428, "band_gap_eV": 1.52, "least_direct_gap_eV": 1.59, "magnetic_order": "antiferromagnetic", "net_spin_moment_μB_per_formula_unit": 0.0, "largest_atomic_spin_moment_μB": 3.92}, "structure": {"cell": {"a": 5.146, "c": 14.278}, "sites": [["Mn", "6c", 0, 0, 0.1374], ["Ti", "6c", 0, 0, 0.353], ["O", "18f", 0.0137, 0.3726, 0.9224]], "relaxed_in": "revPBE+D3", "starting_structure": "a measured one from the Crystallography Open Database", "before_relaxation": {"space_group": "R-3", "cell": {"a": 5.139, "c": 14.286}, "sites": [["Mn", "6c", 0, 0, 0.1398], ["Ti", "6c", 0, 0, 0.3522], ["O", "18f", 0.0133, 0.3759, 0.9241]]}}, "measured": ["Measured at an unlisted temperature: a = 5.139 Å and c = 14.286 Å (Liferovich and Mitchell, Physics and Chemistry of Minerals, 2005; COD 9007384). The relaxed volume is 0.2% larger. In the measured cell, the relaxed fractional coordinates put every atom within 0.04 Å of its measured place."], "notes_on_the_results": {"notes": ["Relaxed MnTiO₃: space group R-3, 10 atoms in the primitive cell, 10.92 Å³ per atom, 4.59 g/cm³", "Neighbours: Mn has 6 O (3 at 2.07 and 3 at 2.32 Å) [MnO₆ octahedron, uneven bonds, angles 73 to 104°]. Ti has 6 O (3 at 1.89 and 3 at 2.11 Å) [TiO₆ octahedron, uneven bonds, angles 81 to 102°]. O has 2 Ti at 1.89 and 2.11 Å and 2 Mn at 2.07 and 2.32 Å. The shortest Ti–Ti distance is 3.02 Å, Mn–Ti 3.08 Å and Mn–Mn 3.09 Å.", "Formation energy: −2.428 eV per atom, from antiferromagnetic γ-Mn (space group I4/mmm, not its usual form), ω-Ti (space group P6/mmm; revPBE+D3 puts this form 19 meV per atom lower than hcp Ti) and O₂ molecules.", "D3's coefficients for Mn aren't steady in this crystal. As its lengths go from 85% to 102%, their change moves D3's energy by 169 meV per atom, by the program s-dftd3. In our tests of HSE06+D3, crystals in which it moved by over 8 meV per atom typically came out 2% larger in volume than in r²SCAN+rVV10, and others 3% smaller. So this cell and its energy may be false.", "Magnetism: antiferromagnetic, with no net moment. Spins are opposed in all of the Mn–Mn pairs at 3.09 Å and in all at 3.92 Å. The spins form alternating (012) layers, 1.7 to 2.1 Å apart. The moments within atomic spheres, whose radii are about 0.4 of each atom's shortest bond and so grow with it, are Mn ±3.92 μB.", "This is the lowest state found from eight collinear starts. On the structure relaxed from parallel spins, rougher runs with fewer k-points give the states these energies in meV per Mn, by the share of Mn–Mn pairs that are opposed: this order (all at 3.10 Å and all at 3.85 Å), −61; all at 3.10 Å and none at 3.85 Å, −59; 2/3 at 3.10 Å and none at 3.85 Å, −50; 2/3 at 3.10 Å and all at 3.85 Å, −45; parallel, 0. With each relaxed and with the full k-points, this state lies 64 meV per Mn below parallel spins. The list leaves out further states, from −32 up.", "Band gap (revPBE+D3): 1.52 eV, indirect, from a point near k = (0.43, −0.03, 0.82) to the zone-boundary point k = (0, 0.5, 1). The least direct gap is 1.59 eV, at a point near k = (0.11, 0.4, 0.48). Here k is in the reciprocal axes of the conventional cell."], "on_the_method": {"caveats": ["D3's coefficients for Mn aren't steady in this crystal. As its lengths go from 85% to 102%, their change moves D3's energy by 169 meV per atom, by the program s-dftd3. In our tests of HSE06+D3, crystals in which it moved by over 8 meV per atom typically came out 2% larger in volume than in r²SCAN+rVV10, and others 3% smaller. So this cell and its energy may be false.", "D3's coefficients change steeply with this crystal's size, which may have given it a false cell, energy, modulus or magnetic order."]}}, "run_times": {"this_calculation": ["revPBE+D3 single point, 11 runs (spin-polarised): from 3 s (20 atoms, 32 k-points, light settings) to 24 s (10 atoms, 7×7×7 k-mesh) on 4 vCPUs, summing to 98 s.", "revPBE+D3 relaxation, 2 runs (10 atoms, 98 k-points, spin-polarised): 56 s (22 steps) and 75 s (23 steps) on 4 vCPUs (AMD EPYC).", "revPBE+D3 single point with band energies, 3 runs (10 atoms, 7×7×7 k-mesh, spin-polarised): from 22 s (bands at 30 k-points) to 31 s (bands at 92 k-points) on 4 vCPUs (AMD EPYC), summing to 78 s.", "s-dftd3, D3 dispersion energies at several volumes (10 atoms): 1 s on 4 vCPUs (Intel Xeon).", "Together these used 21 vCPU-minutes."]}}